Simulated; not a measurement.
{"material": "amorphous Al₀.₇Mg₀.₃O₁.₃₅ on monolayer WSe₂", "family": "amorphous insulators on monolayer channels", "design": {"channel": "WSe2", "host": "Al", "guest": "Mg", "share": 0.3, "nitrogen": 0}, "what": "one periodic stack of amorphous Al₀.₇Mg₀.₃O₁.₃₅ and monolayer WSe₂, with two interfaces", "formula": "Al44Mg19W12H8O89Se24", "method": "A stack is periodic, with one perfect trigonal prismatic sheet of 12 formula units between the two faces of a film of the insulator. The film was melted and quenched alone by the learned potential PET-MAD, with every mass set to 25 u, and four hydrogens on each face, which extra anions balance (two H₂O in an oxide). Restraints kept it within 21 Å, the anions apart, and each hydrogen on an anion near its face. That potential, with D3's dispersion, laid the sheet on the film and set the stack's height. Then r²SCAN+rVV10 relaxed its atoms for up to about eight steps at Γ, and r²SCAN at one other k-point lined up the sheet and the film's middle by the potentials at their atoms. The insulator's edges are medians over 6 cells of the glass alone, which PET-MAD quenched and r²SCAN relaxed. They are from PBE0 with 1/ε∞ of exact exchange, in one snapshot of PET-MAD's zero-point and 300 K vibrations. The sheet is cut from the 2H crystal, as r²SCAN+rVV10 relaxes that. Its edges are the free sheet's in HSE06, each moved as spin–orbit coupling moves r²SCAN's. The code is our DFT code, but for the crystal, the spin–orbit shifts and the glass's ε∞, which are VASP's.", "check_against_measurements": {"summary": "This method failed its check, against 20 barriers for holes by photoemission on MoS₂ and WS₂ of one or more layers. A change of insulator was 1.31 eV off (root mean square), where 0.5 was allowed and predicting no change gives 1.28. The values were 1.0 eV off, and the worst, one each of TiO₂ and ZnO, 2.5 eV. Three changes of channel on silica were 0.95 eV off, against 0.57. Six conduction edges by internal photoemission were from 0.4 eV too low to 1.4 eV too high. These figures are from before hydrogen was tethered to the anions in the melt. The channel's gap, which the barrier for electrons subtracts, is unchecked, as are the density, the permittivity and the bonds.", "properties": {}}, "caveats": ["The barriers rest on the dipoles of the film's faces, which the potential and the assumed amount of hydrogen set, and the standard errors leave that out. The potential feels no long-range field, and nothing keeps a film unpolarised. So a stack's barriers are for the film's middle, between faces whose own can differ by 2 eV. An insulator that is grown on a sheet may meet it quite differently, and its screening of the sheet's gap isn't included.", "A stack has a gap if r²SCAN gives it over 0.3 eV at its one k-point. The others are averaged in, and the mean is unsound if they are the majority.", "By our own rule, a cell is partly crystallised if its cations' strongest Bragg peak is over half a perfect crystal's. Glassy ones have 0.15 to 0.4 of it, and some lie between.", "The hybrid's gaps of these glasses can miss those of real films by about 2 eV either way. Silica's is 9.9 eV against a measured 8.9 (Afanas'ev and Stesmans, 2000).", "The quick quench leaves defects in some films, such as molecules of water, or silicon with under four anions."], "this_stack": {"electron_barrier_ev": 1.631, "hole_barrier_ev": 3.564, "r2scan_gap_at_one_k_point_ev": 2.272}, "mean_of_all_stacks": {"electron_barrier_ev": 1.828, "hole_barrier_ev": 3.365, "percent_with_a_gap": 100.0}, "partly_crystallised": false, "strongest_bragg_peak_of_the_cations": 0.187, "closest_pair_across_without_hydrogen": {"atoms": "Se–O", "angstrom": 2.92}, "hydrogens_on_no_anion": 0, "oxygens_with_two_or_more_hydrogens": 0, "quench_ps": 14.4, "structure_from_learned_potential": {"lattice_angstrom": [[11.424, 0.0, 0.0], [-5.712, 9.894, 0.0], [0.0, 0.0, 25.829]], "sites_fractional": [["W", 0.1941, 0.6886, 0.0735], ["Se", 0.8604, 0.3548, 0.0091], ["Se", 0.8618, 0.3562, 0.1385], ["W", 0.3612, 0.0227, 0.074], ["Se", 0.0275, 0.6889, 0.0094], ["Se", 0.0273, 0.6888, 0.1378], ["W", 0.1932, 0.1881, 0.0733], ["Se", 0.8615, 0.8563, 0.0092], ["Se", 0.8601, 0.8551, 0.1381], ["W", 0.3606, 0.5226, 0.0729], ["Se", 0.0271, 0.1884, 0.0088], ["Se", 0.0279, 0.1893, 0.1381], ["W", 0.5286, 0.8567, 0.0734], ["Se", 0.1935, 0.5219, 0.0088], ["Se", 0.1941, 0.5215, 0.1372], ["W", 0.5283, 0.3558, 0.0742], ["Se", 0.1946, 0.0215, 0.0091], ["Se", 0.1941, 0.0226, 0.138], ["W", 0.6943, 0.6896, 0.0733], ["Se", 0.3615, 0.3549, 0.0092], ["Se", 0.3605, 0.356, 0.1372], ["W", 0.8612, 0.0227, 0.0738], ["Se", 0.5278, 0.6897, 0.0087], ["Se", 0.527, 0.6893, 0.1369], ["W", 0.6956, 0.1891, 0.0744], ["Se", 0.3617, 0.8565, 0.0095], ["Se", 0.3613, 0.8556, 0.1377], ["W", 0.8612, 0.5216, 0.0735], ["Se", 0.5294, 0.1898, 0.0107], ["Se", 0.5278, 0.1892, 0.1387], ["W", 0.0274, 0.8557, 0.0738], ["Se", 0.6945, 0.5221, 0.0095], ["Se", 0.695, 0.5232, 0.1376], ["W", 0.0268, 0.3546, 0.0734], ["Se", 0.6953, 0.0234, 0.0092], ["Se", 0.6943, 0.0215, 0.1386], ["Al", 0.9986, 0.5963, 0.5382], ["Mg", 0.3416, 0.3699, 0.4972], ["O", 0.7514, 0.6222, 0.3354], ["O", 0.7738, 0.3773, 0.6029], ["O", 0.3451, 0.7347, 0.7616], ["O", 0.0448, 0.6092, 0.605], ["O", 0.3268, 0.2253, 0.8586], ["Al", 0.4853, 0.2412, 0.8638], ["Mg", 0.3418, 0.0628, 0.5498], ["Al", 0.7786, 0.2862, 0.3624], ["O", 0.726, 0.8395, 0.4653], ["Al", 0.4198, 0.9211, 0.759], ["O", 0.2311, 0.5245, 0.3118], ["O", 0.4886, 0.1385, 0.4281], ["Al", 0.6715, 0.1392, 0.8147], ["O", 0.9371, 0.3403, 0.6538], ["Al", 0.9224, 0.8482, 0.8227], ["O", 0.6105, 0.0136, 0.7622], ["O", 0.4847, 0.1607, 0.5999], ["O", 0.1995, 0.6658, 0.246], ["Mg", 0.5694, 0.9253, 0.3295], ["O", 0.8897, 0.1344, 0.726], ["O", 0.402, 0.8339, 0.6114], ["Al", 0.2125, 0.8348, 0.3358], ["Al", 0.2835, 0.5252, 0.3777], ["O", 0.6434, 0.129, 0.337], ["O", 0.5842, 0.7099, 0.7678], ["Al", 0.2731, 0.308, 0.8169], ["Al", 0.7285, 0.9618, 0.4208], ["O", 0.971, 0.8213, 0.6531], ["O", 0.6045, 0.8776, 0.5559], ["O", 0.5721, 0.2237, 0.807], ["O", 0.124, 0.7021, 0.4946], ["O", 0.9008, 0.0762, 0.4012], ["Al", 0.0213, 0.3052, 0.7027], ["O", 0.3922, 0.5307, 0.7155], ["Mg", 0.3611, 0.337, 0.3817], ["O", 0.1007, 0.2632, 0.8045], ["Al", 0.4392, 0.1608, 0.753], ["O", 0.5426, 0.5435, 0.2309], ["Al", 0.4703, 0.5116, 0.5814], ["Mg", 0.3572, 0.7743, 0.4098], ["Al", 0.0906, 0.0585, 0.5137], ["O", 0.2763, 0.3145, 0.2643], ["O", 0.3572, 0.7032, 0.498], ["Al", 0.9044, 0.9948, 0.3461], ["O", 0.8909, 0.7684, 0.759], ["O", 0.0111, 0.455, 0.5151], ["Al", 0.0594, 0.6931, 0.8623], ["O", 0.1233, 0.7301, 0.7088], ["Al", 0.9638, 0.7297, 0.7058], ["Mg", 0.0346, 0.4041, 0.8127], ["Al", 0.9194, 0.7219, 0.3584], ["O", 0.1579, 0.2896, 0.6802], ["O", 0.3673, 0.2937, 0.6547], ["O", 0.9897, 0.9003, 0.3457], ["O", 0.6637, 0.593, 0.707], ["O", 0.7184, 0.0847, 0.471], ["O", 0.5112, 0.7484, 0.2826], ["O", 0.3518, 0.0002, 0.7969], ["O", 0.6299, 0.8522, 0.6801], ["O", 0.1914, 0.916, 0.5881], ["O", 0.6136, 0.4047, 0.889], ["Al", 0.5791, 0.3166, 0.4434], ["O", 0.9384, 0.9057, 0.5444], ["Mg", 0.0655, 0.3165, 0.5356], ["O", 0.2134, 0.7931, 0.8966], ["Al", 0.517, 0.2969, 0.6369], ["Al", 0.4598, 0.4197, 0.2768], ["O", 0.0637, 0.8484, 0.8466], ["O", 0.4364, 0.9797, 0.5101], ["O", 0.8455, 0.6, 0.5342], ["O", 0.4464, 0.6499, 0.4002], ["O", 0.4443, 0.4842, 0.3348], ["Al", 0.5502, 0.0398, 0.4566], ["O", 0.6773, 0.3359, 0.4988], ["Al", 0.6984, 0.4637, 0.7234], ["Mg", 0.5878, 0.6791, 0.3404], ["O", 0.4585, 0.3629, 0.4429], ["O", 0.4322, 0.0963, 0.9022], ["Mg", 0.484, 0.1637, 0.3421], ["O", 0.8995, 0.9843, 0.8202], ["Al", 0.5531, 0.8123, 0.6174], ["O", 0.047, 0.6947, 0.3306], ["O", 0.0535, 0.1247, 0.3092], ["O", 0.6849, 0.0969, 0.6516], ["Mg", 0.4899, 0.0273, 0.6404], ["O", 0.5765, 0.3024, 0.7024], ["O", 0.289, 0.1492, 0.3682], ["Al", 0.143, 0.3157, 0.3066], ["Mg", 0.8278, 0.2875, 0.4854], ["O", 0.6191, 0.0471, 0.8722], ["Al", 0.7131, 0.023, 0.707], ["Mg", 0.2891, 0.0745, 0.4377], ["O", 0.9017, 0.5702, 0.8831], ["O", 0.8617, 0.1986, 0.5582], ["Al", 0.7976, 0.2313, 0.612], ["Al", 0.3394, 0.6876, 0.2848], ["O", 0.2765, 0.166, 0.509], ["O", 0.5455, 0.3343, 0.2959], ["Al", 0.7081, 0.4428, 0.5525], ["Al", 0.0975, 0.7982, 0.4478], ["Mg", 0.8485, 0.7653, 0.4884], ["O", 0.7645, 0.7033, 0.8442], ["Mg", 0.1915, 0.7816, 0.6329], ["Al", 0.7559, 0.5448, 0.8557], ["O", 0.1973, 0.4144, 0.4775], ["Al", 0.7111, 0.6638, 0.7759], ["O", 0.287, 0.3899, 0.5772], ["Al", 0.7041, 0.4512, 0.3261], ["O", 0.5464, 0.9186, 0.4124], ["O", 0.5062, 0.5527, 0.5181], ["O", 0.8511, 0.2293, 0.8141], ["Mg", 0.8065, 0.0122, 0.5236], ["Al", 0.1542, 0.0449, 0.3259], ["Mg", 0.0337, 0.2554, 0.4272], ["O", 0.0123, 0.1502, 0.4956], ["O", 0.3376, 0.4839, 0.8198], ["Al", 0.5625, 0.6649, 0.6953], ["O", 0.9275, 0.7129, 0.4265], ["Al", 0.159, 0.634, 0.7522], ["O", 0.0926, 0.6014, 0.815], ["O", 0.7038, 0.4997, 0.7898], ["O", 0.5787, 0.4385, 0.5939], ["O", 0.7231, 0.8889, 0.3506], ["O", 0.1883, 0.3405, 0.3749], ["O", 0.8637, 0.5408, 0.6961], ["Al", 0.3227, 0.3553, 0.7092], ["Al", 0.4074, 0.6149, 0.7769], ["O", 0.673, 0.3591, 0.3858], ["O", 0.5156, 0.6437, 0.6266], ["O", 0.8921, 0.3111, 0.412], ["Al", 0.218, 0.2542, 0.6201], ["O", 0.2411, 0.9725, 0.2978], ["Al", 0.0406, 0.9213, 0.6], ["Al", 0.9191, 0.4848, 0.6429], ["O", 0.0895, 0.4578, 0.7382], ["O", 0.3451, 0.2632, 0.7591], ["Al", 0.4338, 0.8419, 0.5396], ["O", 0.2377, 0.8716, 0.4049], ["O", 0.4179, 0.0243, 0.7069], ["O", 0.1076, 0.9483, 0.4686], ["O", 0.8373, 0.4175, 0.3131], ["O", 0.193, 0.5924, 0.4105], ["O", 0.0166, 0.3391, 0.2773], ["Al", 0.9325, 0.1335, 0.7953], ["O", 0.3539, 0.8124, 0.3304], ["Mg", 0.2592, 0.9749, 0.8634], ["Mg", 0.0367, 0.5261, 0.2989], ["O", 0.1089, 0.1016, 0.5943], ["Mg", 0.5258, 0.6906, 0.4712], ["Al", 0.1806, 0.5655, 0.4779], ["H", 0.9295, 0.263, 0.2664], ["H", 0.2005, 0.734, 0.2237], ["H", 0.5417, 0.6263, 0.2393], ["H", 0.2444, 0.2668, 0.2319], ["H", 0.2702, 0.7637, 0.9126], ["H", 0.6179, 0.4173, 0.9265], ["H", 0.6762, 0.0175, 0.8876], ["H", 0.496, 0.0621, 0.9009]]}, "structure_after_r2scan": {"lattice_angstrom": [[11.424, 0.0, 0.0], [-5.712, 9.894, 0.0], [0.0, 0.0, 25.829]], "sites_fractional": [["W", 0.2285, 0.7017, 0.0729], ["Se", 0.895, 0.3688, 0.0083], ["Se", 0.8965, 0.3692, 0.1382], ["W", 0.3951, 0.0358, 0.0727], ["Se", 0.0604, 0.7009, 0.0088], ["Se", 0.0616, 0.7023, 0.1374], ["W", 0.228, 0.2008, 0.0718], ["Se", 0.895, 0.8686, 0.008], ["Se", 0.8948, 0.8686, 0.1377], ["W", 0.3955, 0.5354, 0.0723], ["Se", 0.061, 0.2019, 0.0077], ["Se", 0.0626, 0.202, 0.1371], ["W", 0.5621, 0.8693, 0.0724], ["Se", 0.2284, 0.5356, 0.0077], ["Se", 0.2297, 0.535, 0.1373], ["W", 0.5621, 0.3688, 0.0733], ["Se", 0.228, 0.0338, 0.0076], ["Se", 0.2285, 0.0359, 0.1374], ["W", 0.7281, 0.7024, 0.0729], ["Se", 0.3959, 0.3683, 0.0076], ["Se", 0.3934, 0.3672, 0.1365], ["W", 0.8951, 0.0351, 0.0728], ["Se", 0.5623, 0.7026, 0.0077], ["Se", 0.5612, 0.703, 0.1368], ["W", 0.7297, 0.2027, 0.0736], ["Se", 0.3952, 0.8691, 0.0082], ["Se", 0.3955, 0.869, 0.1374], ["W", 0.8946, 0.5346, 0.0733], ["Se", 0.5641, 0.203, 0.0092], ["Se", 0.5617, 0.2019, 0.1381], ["W", 0.0615, 0.8689, 0.0728], ["Se", 0.7289, 0.5358, 0.0087], ["Se", 0.7281, 0.5357, 0.138], ["W", 0.0622, 0.369, 0.0727], ["Se", 0.7292, 0.0366, 0.0082], ["Se", 0.7286, 0.0346, 0.1377], ["Al", 0.9896, 0.5967, 0.5388], ["Mg", 0.3315, 0.3664, 0.4964], ["O", 0.7479, 0.6172, 0.3334], ["O", 0.7652, 0.3764, 0.6028], ["O", 0.3381, 0.7331, 0.7622], ["O", 0.0356, 0.609, 0.6056], ["O", 0.3189, 0.2218, 0.8593], ["Al", 0.4789, 0.2407, 0.8646], ["Mg", 0.3355, 0.0618, 0.5497], ["Al", 0.77, 0.2806, 0.3623], ["O", 0.716, 0.8341, 0.4655], ["Al", 0.4112, 0.9196, 0.7597], ["O", 0.2236, 0.5163, 0.3153], ["O", 0.4813, 0.1327, 0.4287], ["Al", 0.6641, 0.1384, 0.8152], ["O", 0.9279, 0.3389, 0.6539], ["Al", 0.9163, 0.8475, 0.8242], ["O", 0.6025, 0.0126, 0.7628], ["O", 0.4773, 0.1594, 0.6005], ["O", 0.1926, 0.6535, 0.2464], ["Mg", 0.5622, 0.9185, 0.3286], ["O", 0.8818, 0.1339, 0.7264], ["O", 0.3929, 0.8308, 0.6125], ["Al", 0.2052, 0.8307, 0.3344], ["Al", 0.2599, 0.5147, 0.3835], ["O", 0.6372, 0.1218, 0.3374], ["O", 0.5777, 0.7081, 0.7687], ["Al", 0.2651, 0.3052, 0.8179], ["Al", 0.72, 0.9559, 0.4202], ["O", 0.9672, 0.8196, 0.6537], ["O", 0.5954, 0.8749, 0.557], ["O", 0.5642, 0.2224, 0.8076], ["O", 0.1155, 0.7041, 0.4957], ["O", 0.8923, 0.0701, 0.401], ["Al", 0.0123, 0.3046, 0.7028], ["O", 0.3859, 0.5296, 0.7163], ["Mg", 0.3575, 0.3363, 0.3799], ["O", 0.0932, 0.2609, 0.8056], ["Al", 0.4304, 0.159, 0.7539], ["O", 0.5369, 0.539, 0.2273], ["Al", 0.4605, 0.509, 0.5812], ["Mg", 0.3461, 0.7702, 0.4085], ["Al", 0.0815, 0.0542, 0.5124], ["O", 0.2714, 0.3124, 0.2638], ["O", 0.3466, 0.6981, 0.4997], ["Al", 0.8982, 0.9894, 0.3461], ["O", 0.8859, 0.768, 0.7603], ["O", 0.0045, 0.4558, 0.5164], ["Al", 0.0557, 0.6937, 0.8638], ["O", 0.1158, 0.7289, 0.7102], ["Al", 0.9561, 0.7276, 0.7068], ["Mg", 0.029, 0.4028, 0.8141], ["Al", 0.9137, 0.7169, 0.3575], ["O", 0.1496, 0.2902, 0.6808], ["O", 0.3583, 0.2928, 0.6549], ["O", 0.984, 0.896, 0.3453], ["O", 0.6589, 0.5934, 0.7079], ["O", 0.7099, 0.0798, 0.4703], ["O", 0.5033, 0.7402, 0.2827], ["O", 0.3443, 0.9994, 0.7979], ["O", 0.6221, 0.8503, 0.681], ["O", 0.1859, 0.9181, 0.5888], ["O", 0.6072, 0.4046, 0.8894], ["Al", 0.5696, 0.3106, 0.4426], ["O", 0.935, 0.902, 0.5435], ["Mg", 0.0586, 0.315, 0.5355], ["O", 0.2121, 0.7934, 0.8967], ["Al", 0.5078, 0.2954, 0.6374], ["Al", 0.4577, 0.4125, 0.273], ["O", 0.0576, 0.8486, 0.849], ["O", 0.4292, 0.9759, 0.5108], ["O", 0.8353, 0.5977, 0.5343], ["O", 0.4285, 0.6351, 0.4005], ["O", 0.4537, 0.4767, 0.3323], ["Al", 0.5411, 0.0327, 0.4565], ["O", 0.6688, 0.3344, 0.4983], ["Al", 0.6908, 0.4621, 0.7243], ["Mg", 0.5804, 0.6706, 0.3392], ["O", 0.4461, 0.3531, 0.4428], ["O", 0.4273, 0.0982, 0.9041], ["Mg", 0.4819, 0.1634, 0.3398], ["O", 0.8913, 0.9821, 0.8202], ["Al", 0.5436, 0.8092, 0.6185], ["O", 0.0408, 0.6897, 0.3294], ["O", 0.0476, 0.121, 0.3094], ["O", 0.6767, 0.0953, 0.652], ["Mg", 0.4805, 0.0251, 0.6409], ["O", 0.5674, 0.3017, 0.703], ["O", 0.2871, 0.1472, 0.3652], ["Al", 0.1388, 0.313, 0.3069], ["Mg", 0.8184, 0.2837, 0.486], ["O", 0.6117, 0.0471, 0.8729], ["Al", 0.7051, 0.0218, 0.7075], ["Mg", 0.2832, 0.0752, 0.436], ["O", 0.8973, 0.5708, 0.8843], ["O", 0.8507, 0.1974, 0.5574], ["Al", 0.7882, 0.2299, 0.6119], ["Al", 0.3314, 0.6773, 0.2865], ["O", 0.2663, 0.1632, 0.5102], ["O", 0.5457, 0.327, 0.2891], ["Al", 0.6978, 0.4405, 0.5524], ["Al", 0.0904, 0.7974, 0.4469], ["Mg", 0.8394, 0.7609, 0.4879], ["O", 0.7588, 0.7024, 0.8453], ["Mg", 0.1801, 0.7819, 0.6341], ["Al", 0.7512, 0.5445, 0.8566], ["O", 0.1883, 0.4143, 0.4754], ["Al", 0.7056, 0.6637, 0.7768], ["O", 0.2763, 0.3873, 0.5769], ["Al", 0.6966, 0.4457, 0.3235], ["O", 0.5362, 0.9091, 0.4131], ["O", 0.4965, 0.5477, 0.5176], ["O", 0.8438, 0.2281, 0.8148], ["Mg", 0.796, 0.01, 0.5234], ["Al", 0.1482, 0.0406, 0.3243], ["Mg", 0.0219, 0.2482, 0.4271], ["O", 0.0036, 0.1477, 0.4959], ["O", 0.3304, 0.4813, 0.8203], ["Al", 0.5559, 0.6633, 0.6959], ["O", 0.9203, 0.7096, 0.4259], ["Al", 0.1514, 0.6319, 0.7532], ["O", 0.088, 0.6011, 0.8164], ["O", 0.698, 0.4995, 0.7907], ["O", 0.5688, 0.4359, 0.5939], ["O", 0.7157, 0.8823, 0.3507], ["O", 0.1805, 0.3329, 0.376], ["O", 0.8563, 0.5388, 0.6971], ["Al", 0.3137, 0.3537, 0.7097], ["Al", 0.4012, 0.6136, 0.7778], ["O", 0.6568, 0.3494, 0.3831], ["O", 0.5075, 0.6408, 0.6271], ["O", 0.8823, 0.307, 0.4127], ["Al", 0.2081, 0.2525, 0.6207], ["O", 0.2302, 0.9648, 0.2951], ["Al", 0.0341, 0.9217, 0.6006], ["Al", 0.9099, 0.4834, 0.6431], ["O", 0.0805, 0.4556, 0.7393], ["O", 0.3358, 0.2604, 0.7595], ["Al", 0.4241, 0.8379, 0.5407], ["O", 0.23, 0.8689, 0.4036], ["O", 0.4093, 0.023, 0.7078], ["O", 0.101, 0.9494, 0.4656], ["O", 0.8307, 0.4113, 0.3135], ["O", 0.1772, 0.5927, 0.4122], ["O", 0.0102, 0.3342, 0.2777], ["Al", 0.925, 0.1321, 0.7959], ["O", 0.3457, 0.8062, 0.3299], ["Mg", 0.2539, 0.9762, 0.8649], ["Mg", 0.0289, 0.5202, 0.2989], ["O", 0.0951, 0.0997, 0.5964], ["Mg", 0.5144, 0.6852, 0.4706], ["Al", 0.1699, 0.5654, 0.4796], ["H", 0.9254, 0.2603, 0.2663], ["H", 0.1919, 0.7258, 0.2277], ["H", 0.5346, 0.6202, 0.2377], ["H", 0.2332, 0.2583, 0.2331], ["H", 0.2724, 0.765, 0.9098], ["H", 0.6106, 0.4151, 0.9267], ["H", 0.6698, 0.0201, 0.8893], ["H", 0.4911, 0.064, 0.9029]]}, "definitions": "The barrier for holes is the channel's valence edge less the insulator's, and that for electrons is the insulator's conduction edge less the channel's. By our own rule, the glass's valence edge passes over one filled level for every 20 anions, which in oxides usually puts it 0.2 to 0.7 eV under the highest, and with nitrogen can put it further. Its conduction edge passes over up to as many empty levels that are spread over fewer than ten atoms.", "run_times": ["r²SCAN and HSE06 on the channel in our DFT code, 2 runs (3 to 12 atoms): 24 to 45 s each on 16 vCPUs (AMD EPYC, Intel Xeon).", "melt, quench and vibrations of the glass with PET-MAD, 6 runs (127 atoms): 1,155 to 2,069 s each on 4 vCPUs (AMD EPYC, Intel Xeon).", "r²SCAN relaxation of the glass in our DFT code, 6 runs (127 atoms): 81 to 301 s each on 16 vCPUs (AMD EPYC, Intel Xeon).", "levels of the glass in our DFT code, once with HSE06 and twice with dielectric-dependent PBE0, 6 runs (127 atoms): 262 to 543 s each on 16 vCPUs (Intel Xeon).", "melt and quench of the film with PET-MAD, 16 runs (160 atoms): 1,743 to 3,403 s each on 4 vCPUs (AMD EPYC, Intel Xeon).", "relaxation of the sheet on the film with PET-MAD and D3, 16 runs (196 atoms): 512 to 1,258 s each on 4 vCPUs (AMD EPYC).", "r²SCAN+rVV10 relaxation of the stack in our DFT code, 16 runs (196 atoms): 67 to 188 s each on 16 vCPUs (AMD EPYC, Intel Xeon)."]}